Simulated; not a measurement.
{"formula": "Rb3FeF6", "space_group": "Fm-3m", "property": "magnetocrystalline anisotropy and orbital moments", "method": {"name": "r²SCAN with spin–orbit coupling, in the projected form, by second variation", "program": "dft", "known_error": "On insulators with first-row d³ or high-spin d⁵ ions in our tests, it missed the measured anisotropy by up to 0.35 meV per magnetic atom. On eight of those in the DFT code, second variation missed by up to 0.13 meV, which was half of that crystal's measured value, and gave the wrong sign for one with a tiny anisotropy. r²SCAN has no unique form for spins that can tilt. On 60 random magnets with small cells, in the DFT code but with older PAW data and coarser k-meshes, the spin–orbit part in its multicollinear form, which we trust less, differed from the projected form's by a median of 21%, and had the other sign for 6. In the projected form, second variation came within 10% of self-consistent runs for 56 of the 58 of those that had both."}, "notes": ["These values belong to the calculated collinear order, which may well not be the real one, and another order would have others.", "In the calculated order, spins are opposed in half of the Fe–Fe pairs at 6.43 Å and in all at 9.10 Å. The real crystal's pattern can be another.", "The anisotropy is for 0 K, and includes the dipolar energy. We haven't tested the orbital moments against measurements.", "The remaining notes are on the crystal's structure and ground state.", "In our tests on five chlorides and bromides, the gap in r²SCAN with a U was up to 1.5 eV too narrow. We have tested no fluoride, whose gap may be several eV too narrow.", "r²SCAN+U can choose the wrong magnetic order, or give one to a crystal that really has none."], "caution": "Some of these results are doubtful; see the notes after them.", "structure": {"cell": {"a": 9.096}, "sites": [["Rb", "4a", 0, 0, 0], ["Rb", "8c", 0.25, 0.25, 0.25], ["Fe", "4b", 0.5, 0.5, 0.5], ["F", "24e", 0.2869, 0, 0]], "relaxed_in": "r²SCAN+U (U = 2.5 eV on Fe)", "starting_structure": "a calculated one from the Materials Cloud three-dimensional crystals database, as copied in the data set Massive Atomic Diversity"}, "values": {"anisotropy_constant_MJ_per_m3": -0.032, "anisotropy_energy_meV_per_magnetic_atom": -0.038, "easy_plane_at_right_angles_to": "[1 1 −1]", "direction_is_clear_of_the_known_error": false, "orbital_moments_μB": {"spins along [1 1 −1]": {"Fe": 0.011}, "spins along [1 −1 0]": {"Fe": 0.011}}}, "ground_state": {"method": "r²SCAN+U", "program": "dft", "energy_above_hull_meV_per_atom": 18, "magnetic_order": "antiferromagnetic", "kind_of_order_is_decided_in_this_method": false}, "notes_on_the_results": {"notes": ["Spin–orbit coupling is added to the collinear state by second variation. In r²SCAN the spin moments within atomic spheres are Fe ±4.03, F ±0.10 μB. This calculation leaves out the U, so its moments and gap differ from the ground state's. Without spin–orbit coupling, and on a rough k-mesh, the gap is about 2.9 eV.", "The spins come out lying in the plane at right angles to [1 1 −1]. Along [1 1 −1] they cost 0.0380 meV per magnetic atom more, so K = −0.0324 MJ/m³. K is less than semilocal functionals usually miss by in an insulator, so which direction is easier isn't settled. The order has less symmetry than the crystal, and this is for the domain whose spins are reversed by the shortest step along [110] and kept by that along [011].", "In meV per magnetic atom, the energy along [1 −1 0] less that along [1 1 −1] is made of +0.0000 from spin–orbit coupling in second variation and −0.0380 from the dipolar fields between the atoms (without a sample's shape). Half the change in each element's spin–orbit energy is Rb +0.0000, Fe +0.0000, F +0.0000. That splits what two elements cause together equally between them, and would add up to the first part if second order were exact.", "Orbital moments are means over a site's atoms, projected on orthogonalised (Löwdin) atomic orbitals, in second variation, and positive where parallel to the atom's spin.", "The dipolar part is summed over the spin density of the run without spin–orbit coupling. It leaves out each atom's field on itself, taking an atom to be all the points that lie nearest to it.", "In its projected form, r²SCAN sees the spin density only along the direction that is being tested, so a tilt of the spins away from that direction has no exchange field.", "The finest k-mesh has 288 points, with a smearing of 0.05 eV. The directions are compared by their free energies at that smearing. The PAW data and the cutoff, of 627 eV, are the defaults of the DFT code.", "The remaining notes are on the crystal's structure and ground state.", "The crystal lies 18 meV per atom above another structure of this formula, one built by analogy with a form of Na₃FeF₆, in space group P2_1/c.", "The magnetic order is undecided, since the lowest states are too close to rank with confidence.", "The gap depends on the order: in r²SCAN+U and on the same k-points, another state, with a net moment of 5.0 μB per formula unit, has a gap that is 0.16 eV narrower."]}, "run_times": {"this_property": ["r²SCAN single point (20 atoms, 36 k-points, spin-polarised): 17 s on 4 vCPUs (Intel Xeon).", "NumPy and SciPy, dipolar sum over the spin density: 18 s on 4 vCPUs (Intel Xeon).", "r²SCAN single point with force-theorem magnetic anisotropy, continued from the converged state, 2 runs (20 atoms, 36 k-points, spin-polarised): 1.8 min and 2.9 min (288-point k-mesh for the non-self-consistent bands) on 4 vCPUs (Intel Xeon).", "Together these used 21 vCPU-minutes."]}}